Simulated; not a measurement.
{"material": "amorphous SiO₂/largely crystalline HfO₂ with an oxide layer of 75% Al and 25% Ac", "family": "dipole layers between amorphous silica and largely crystalline hafnia", "design": {"dopant": "Ac", "codopant": "Al", "share": 75}, "added_cations_1e14_per_cm2": {"Ac": 1.81, "Al": 5.44}, "method": "Learned potentials made this structure. NEP89 quenched the two films, and PET-MAD relaxed them, and then, with every mass set to 25 u, melted the middle of the stack at 5000 K, held it at 3200 K for 4.5 ps, cooled it to 1400 K in 9 ps and then to 100 K, and relaxed it. r²SCAN at 500 eV (PAW, Γ point, dipole correction) then relaxed it for up to 12 steps, towards 0.12 eV/Å. Atoms tagged 0 stayed where the potentials put them, and those tagged 2 moved as one body. The undoped stacks' and crystalline oxides' values were calculated beforehand in the DFT code, with the same PAW files. A threshold shift is the vacuum step of a blank, which is the same stack with a layer of HfO₂, less this stack's.", "check_against_measurements": "This method missed its check: for six elements, differences between mean shifts were 0.32 V off, where 0.25 was allowed and predicting no change gives 0.44. That supports a large change's direction, and not its size. The other quantities are unchecked. No measured shift was compared for Ac. Measured with Al alone, in other stacks: +40 mV for each 10¹⁴/cm² (Suarez-Segovia et al., IEEE Electron Device Letters), and +0.12 V for 0.56 nm of its oxide (Zheng et al., IEEE Transactions on Electron Devices, 2022).", "limits": "There is no silicon channel, gate metal or fixed charge, and the layer was put at the interface by hand. The potentials have no explicit long-range electrostatics. PET-MAD's energies favour large dipoles more than r²SCAN's do, so it probably exaggerates differences between layers. The slab's free faces can set its gap. The melt's height is fixed by an assumed volume for each oxide, which the added thickness mostly repeats.", "note": "This is one small glass. Its step scatters from glass to glass by 0.6 to 1.2 V, depending on the layer, so only the mean of many is a prediction. A state's shares are as the DFT code divides it among the atoms, and another division would give other shares.", "zero_of_the_shifts": "The blank only adds HfO₂ to HfO₂, which should shift nothing, yet its vacuum step lies 0.26 ± 0.05 V from that of the stack with no layer, for an unknown cause. So the zero of these shifts is unsure by about that much, and those from the blank were mostly more negative than the measured ones. This layer's mean shift is negative from the blank and positive from the stack with no layer, so the calculation doesn't show which way it moves a threshold.", "threshold_shift_of_all_cells_V": {"mean": -0.082, "standard_error": 0.082, "cells": 128, "mean_from_the_stack_with_no_layer": 0.183}, "r2SCAN": {"vacuum_step_hafnia_less_silica_eV": -0.32, "slab_gap_eV": 4.274, "highest_filled_state_shares": {"Si": 0.0, "O": 0.94, "Hf": 0.05, "Al": 0.01, "Ac": 0.0}, "lowest_empty_state_shares": {"Si": 0.16, "O": 0.68, "Hf": 0.06, "Al": 0.06, "Ac": 0.03}, "threshold_shift_V": -1.822, "largest_force_left_eV_per_angstrom": 0.592, "dopants": {"Ac": {"effective_coordination_number": 5.01, "oxygen_bond_angstrom": 2.517, "share_of_its_oxygens_on_Si": 0.27, "share_of_its_oxygens_on_Hf": 0.55}, "Al": {"effective_coordination_number": 3.91, "oxygen_bond_angstrom": 1.772, "share_of_its_oxygens_on_Si": 0.5, "share_of_its_oxygens_on_Hf": 0.4}}, "Si_O_Si_bridges": 43, "oxygens_on_one_Si": 10, "O_O_bonds": 0}, "structure_from_the_learned_potentials": {"cell_angstrom": [10.5, 10.5, 29.0], "elements": "Si Si O O O Si O Si Si O O Si O O Si O O O O O O Si O O Si Si Si Si O O O Si O O O O Si O Si O O O O O Si O O O Si O O Si O Si O O Si O O O Si O Si O O O O O Si O Si O Hf O Hf O O O O O O O O O Hf Hf Hf Hf O O O O O O O Hf Hf Hf O O O O O Hf Hf O O O O Hf O Hf O O O Hf O Hf Hf O Hf O O Hf O O O O Hf Hf Hf O Hf O O O O O Hf O Hf O O O Al O O Al Al O O Ac Al O Al O O O O O Al Ac O O", "tags": "11010011101110000100101101000010011000100000001101111100010111110011101111111111112121212122211211222122222122221212212212121221212111212111122211111111111111111111", "positions_angstrom": [[6.9, 4.912, 12.821], [5.715, 7.51, 9.55], [6.332, 1.3, 5.261], [4.067, 6.02, 15.229], [5.314, 8.679, 8.468], [4.929, 1.329, 6.115], [5.649, 3.818, 12.704], [8.01, 3.367, 10.537], [1.249, 10.408, 12.987], [9.841, 3.925, 6.988], [2.144, 4.292, 15.685], [5.474, 2.488, 11.805], [0.874, 3.865, 11.594], [1.359, 10.039, 5.508], [8.41, 9.022, 7.455], [3.289, 8.158, 5.688], [5.456, 6.79, 6.484], [7.792, 4.672, 11.466], [3.045, 9.826, 7.701], [9.927, 9.384, 7.026], [4.506, 6.614, 10.095], [8.284, 3.799, 7.45], [1.511, 1.415, 10.695], [1.665, 9.685, 14.374], [10.483, 0.13, 6.153], [10.365, 7.941, 12.322], [7.74, 1.018, 6.035], [6.879, 6.454, 7.179], [4.402, 2.863, 6.195], [0.426, 1.409, 7.023], [0.256, 1.101, 13.359], [3.821, 6.833, 6.467], [3.861, 0.31, 5.424], [9.294, 5.503, 16.158], [0.615, 6.564, 11.903], [8.003, 7.577, 6.85], [0.567, 2.962, 7.414], [3.082, 6.84, 7.945], [0.441, 2.666, 10.591], [7.867, 2.301, 7.022], [8.279, 9.181, 9.047], [9.19, 0.723, 5.282], [6.716, 6.516, 8.798], [3.444, 5.372, 5.841], [4.472, 10.071, 8.474], [1.948, 3.514, 6.84], [7.986, 1.473, 13.252], [3.923, 0.061, 9.975], [2.856, 9.693, 6.07], [10.096, 8.03, 13.917], [6.643, 2.474, 10.677], [3.43, 5.798, 9.16], [6.432, 8.232, 10.843], [7.101, 0.32, 12.657], [8.104, 3.951, 9.042], [0.556, 2.949, 9.032], [3.469, 4.04, 6.79], [0.727, 9.278, 11.932], [7.447, 10.14, 6.817], [3.963, 2.381, 11.203], [2.671, 5.5, 14.684], [2.799, 0.346, 12.49], [1.614, 5.296, 11.735], [2.568, 5.235, 13.064], [3.98, 4.497, 8.295], [5.157, 0.792, 7.648], [2.322, 5.454, 10.265], [7.714, 10.434, 11.198], [3.068, 1.033, 11.006], [7.414, 4.981, 6.754], [7.962, 8.972, 10.612], [9.001, 8.049, 11.414], [7.934, 6.333, 19.642], [10.094, 0.963, 17.787], [7.819, 1.114, 19.64], [4.143, 4.474, 18.068], [9.403, 10.388, 20.079], [6.801, 4.394, 16.598], [9.506, 5.19, 19.527], [6.904, 9.35, 13.373], [6.24, 5.141, 19.48], [1.103, 9.704, 18.943], [2.513, 9.438, 23.73], [5.988, 7.647, 20.057], [2.51, 2.754, 22.205], [2.766, 3.027, 17.52], [6.01, 8.003, 22.21], [9.612, 9.082, 18.521], [4.261, 6.599, 21.724], [6.016, 2.446, 20.064], [9.512, 9.434, 23.735], [7.76, 9.121, 21.918], [2.51, 1.378, 23.677], [2.614, 7.517, 20.083], [4.683, 1.996, 17.821], [4.263, 0.088, 23.302], [2.536, 8.49, 18.326], [0.628, 5.363, 16.694], [2.511, 6.628, 23.68], [0.761, 9.121, 21.915], [0.764, 6.6, 21.724], [7.819, 7.594, 18.044], [0.761, 3.871, 21.912], [6.011, 2.755, 22.205], [7.762, 0.087, 23.303], [2.509, 4.186, 23.731], [7.759, 6.601, 21.724], [2.646, 4.9, 20.151], [4.26, 1.35, 21.721], [7.761, 5.338, 23.304], [0.763, 1.349, 21.719], [9.511, 2.754, 22.204], [1.224, 6.72, 18.059], [6.012, 4.182, 23.734], [9.478, 2.439, 20.12], [4.261, 5.338, 23.306], [7.762, 1.35, 21.72], [6.02, 8.837, 18.421], [0.762, 5.337, 23.303], [9.512, 6.625, 23.678], [0.462, 1.196, 19.53], [4.261, 3.872, 21.917], [4.35, 7.269, 17.961], [9.511, 8.004, 22.209], [4.045, 9.834, 18.546], [4.264, 9.124, 21.913], [9.511, 1.374, 23.673], [8.746, 0.081, 15.431], [2.512, 8.004, 22.208], [4.458, 1.058, 19.578], [0.762, 0.088, 23.301], [5.721, 8.705, 16.337], [4.288, 5.995, 19.583], [9.526, 7.749, 20.051], [6.01, 9.432, 23.739], [6.14, 10.392, 19.786], [9.512, 4.184, 23.732], [2.48, 1.896, 19.42], [6.026, 3.584, 18.145], [7.557, 2.147, 17.905], [0.93, 5.749, 19.822], [6.012, 1.372, 23.672], [7.762, 3.872, 21.915], [6.008, 6.623, 23.68], [1.041, 8.313, 15.298], [7.857, 4.64, 14.034], [7.858, 10.088, 17.939], [9.316, 1.361, 14.331], [5.768, 8.026, 12.978], [5.597, 1.03, 12.612], [9.344, 2.473, 10.863], [8.161, 8.169, 15.499], [4.34, 7.621, 15.867], [1.032, 3.988, 18.081], [8.22, 4.193, 15.642], [9.051, 2.594, 15.618], [6.363, 6.435, 12.928], [4.47, 8.37, 14.05], [1.445, 6.556, 15.096], [2.765, 8.528, 16.25], [8.647, 1.206, 16.828], [3.851, 0.138, 15.079], [10.332, 8.482, 16.61], [2.595, 1.604, 16.205]]}, "structure_after_r2SCAN": {"cell_angstrom": [10.5, 10.5, 29.0], "elements": "Si Si O O O Si O Si Si O O Si O O Si O O O O O O Si O O Si Si Si Si O O O Si O O O O Si O Si O O O O O Si O O O Si O O Si O Si O O Si O O O Si O Si O O O O O Si O Si O Hf O Hf O O O O O O O O O Hf Hf Hf Hf O O O O O O O Hf Hf Hf O O O O O Hf Hf O O O O Hf O Hf O O O Hf O Hf Hf O Hf O O Hf O O O O Hf Hf Hf O Hf O O O O O Hf O Hf O O O Al O O Al Al O O Ac Al O Al O O O O O Al Ac O O", "tags": "11010011101110000100101101000010011000100000001101111100010111110011101111111111112121212122211211222122222122221212212212121221212111212111122211111111111111111111", "positions_angstrom": [[7.135, 4.734, 12.898], [5.705, 7.502, 9.553], [6.332, 1.3, 5.261], [4.303, 5.411, 14.787], [5.314, 8.679, 8.468], [4.929, 1.329, 6.115], [5.739, 3.863, 12.598], [8.105, 3.266, 10.515], [1.596, 9.965, 12.985], [9.841, 3.925, 6.988], [2.257, 3.657, 14.814], [5.564, 2.46, 11.812], [0.93, 3.66, 11.553], [1.359, 10.039, 5.508], [8.41, 9.022, 7.455], [3.289, 8.158, 5.688], [5.456, 6.79, 6.484], [8.056, 4.501, 11.557], [3.045, 9.826, 7.701], [9.927, 9.384, 7.026], [4.488, 6.599, 10.089], [8.284, 3.799, 7.45], [1.634, 1.294, 10.605], [1.996, 9.234, 14.378], [10.483, 0.13, 6.153], [10.524, 7.721, 12.193], [7.74, 1.018, 6.035], [6.879, 6.454, 7.179], [4.402, 2.863, 6.195], [0.426, 1.409, 7.023], [0.498, 0.601, 13.207], [3.821, 6.833, 6.467], [3.861, 0.31, 5.424], [9.688, 4.846, 16.014], [0.449, 6.26, 11.653], [8.003, 7.577, 6.85], [0.567, 2.962, 7.414], [3.082, 6.84, 7.945], [0.497, 2.478, 10.549], [7.867, 2.301, 7.022], [8.279, 9.181, 9.047], [9.19, 0.723, 5.282], [6.716, 6.516, 8.798], [3.444, 5.372, 5.841], [4.472, 10.071, 8.474], [1.948, 3.514, 6.84], [8.222, 1.26, 13.398], [4.027, 0.014, 9.975], [2.856, 9.693, 6.07], [10.374, 7.699, 13.788], [6.708, 2.431, 10.651], [3.425, 5.789, 9.13], [6.498, 8.142, 10.878], [7.216, 0.264, 12.728], [8.104, 3.951, 9.042], [0.556, 2.949, 9.032], [3.469, 4.04, 6.79], [1.138, 8.863, 11.852], [7.447, 10.14, 6.817], [4.047, 2.295, 11.243], [2.867, 5.023, 14.213], [3.012, 0.114, 12.435], [1.586, 5.127, 11.503], [2.76, 5.2, 12.6], [3.98, 4.497, 8.295], [5.157, 0.792, 7.648], [2.192, 5.359, 10.016], [7.756, 10.389, 11.237], [3.166, 0.938, 11.039], [7.414, 4.981, 6.754], [8.031, 8.96, 10.619], [9.13, 8.1, 11.392], [8.361, 4.893, 19.559], [10.817, 0.161, 17.708], [8.311, -0.317, 19.491], [4.689, 3.28, 17.983], [9.882, 8.929, 19.869], [7.343, 3.26, 16.732], [9.916, 3.737, 19.421], [7.004, 9.278, 13.394], [6.677, 3.724, 19.534], [1.557, 8.398, 18.804], [3.001, 7.897, 23.652], [6.436, 6.223, 19.998], [2.999, 1.213, 22.127], [3.127, 2.08, 18.052], [6.498, 6.462, 22.132], [10.061, 7.564, 18.398], [4.749, 5.058, 21.646], [6.526, 1.014, 19.981], [10.0, 7.893, 23.657], [8.249, 7.58, 21.84], [2.998, -0.163, 23.599], [3.037, 6.165, 19.967], [5.1, 0.717, 17.785], [4.751, -1.453, 23.224], [3.015, 7.196, 18.188], [1.042, 4.449, 16.255], [2.999, 5.087, 23.602], [1.249, 7.58, 21.837], [1.252, 5.059, 21.646], [8.25, 6.256, 18.042], [1.249, 2.33, 21.834], [6.499, 1.214, 22.127], [8.25, -1.454, 23.225], [2.997, 2.645, 23.653], [8.248, 5.06, 21.646], [2.986, 3.572, 19.818], [4.748, -0.191, 21.643], [8.25, 3.797, 23.226], [1.252, -0.192, 21.641], [10.0, 1.212, 22.126], [1.42, 5.785, 17.836], [6.501, 2.641, 23.656], [9.936, 0.944, 20.085], [4.749, 3.797, 23.228], [8.251, -0.192, 21.642], [6.476, 7.445, 18.338], [1.25, 3.796, 23.224], [10.0, 5.084, 23.6], [0.975, -0.259, 19.496], [4.75, 2.331, 21.839], [4.781, 6.047, 17.994], [10.0, 6.462, 22.131], [4.448, 8.589, 18.489], [4.752, 7.583, 21.835], [9.999, -0.168, 23.595], [9.248, -0.383, 15.384], [3.0, 6.463, 22.13], [4.957, -0.311, 19.53], [1.25, -1.453, 23.223], [6.054, 7.64, 16.254], [4.744, 4.722, 19.515], [10.109, 6.208, 19.968], [6.499, 7.891, 23.661], [6.606, 8.986, 19.68], [10.0, 2.643, 23.654], [2.963, 0.66, 19.648], [6.512, 2.263, 18.138], [8.128, 0.936, 17.867], [1.227, 4.578, 19.539], [6.5, -0.169, 23.594], [8.25, 2.331, 21.837], [6.497, 5.082, 23.602], [1.362, 7.753, 15.171], [7.895, 4.139, 14.149], [8.339, 8.695, 17.847], [9.677, 0.904, 14.264], [6.075, 7.858, 12.823], [5.784, 1.066, 12.678], [9.388, 2.27, 10.768], [8.468, 7.776, 15.38], [4.65, 6.999, 15.349], [1.483, 3.211, 17.769], [8.585, 3.565, 15.608], [9.692, 2.116, 15.604], [6.912, 6.351, 13.078], [4.712, 8.0, 13.844], [1.714, 6.028, 14.881], [3.166, 7.753, 16.14], [9.475, 0.688, 16.775], [4.143, -0.376, 15.493], [10.664, 7.732, 16.462], [2.79, 1.102, 16.416]]}, "run_times": ["melt and quench of 2 cells with the learned potential PET-MAD, 64 runs (164 atoms): 2,962 to 7,570 s each on 4 vCPUs (AMD EPYC).", "r²SCAN relaxation, 128 runs (164 atoms): 256 to 1,338 s each on 16 vCPUs (AMD EPYC, Intel Xeon).", "HSE06 single point, 4 runs (164 atoms): 573 to 1,251 s each on 16 vCPUs (AMD EPYC, Intel Xeon)."]}